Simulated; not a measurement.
{"formula": "SrCa2Zn", "space_group": "Immm", "property": "plasma frequency and Fermi velocity", "method": {"name": "r²SCAN", "program": "The DFT code and BoltzTraP2 26.3.1", "known_error": "In our tests on 28 metals, its plasma frequencies missed the measured ones by 13% in the median and were mostly too high, most of all in the magnets Fe and FeSn, at 1.7 and 2.6 times the measured."}, "notes": ["BoltzTraP2 interpolated the bands from 1574 irreducible k-points. The sums over the Fermi surface are at 300 K, without spin–orbit coupling. The plasma frequency is Drude's, unscreened. All electrons are taken to have one mean free path λ, which isn't calculated. Correlations that make electrons heavier are left out.", "These are the figures of the magnetic order that is given, and can change much with that order."], "structure": {"cell": {"a": 3.894, "b": 5.981, "c": 12.424}, "sites": [["Sr", "2a", 0, 0, 0], ["Ca", "4j", 0.5, 0, 0.3072], ["Zn", "2c", 0.5, 0.5, 0]], "relaxed_in": "r²SCAN", "starting_structure": "a calculated one from the Alexandria database"}, "values": {"plasma_frequency_eV": 3.2, "rms_fermi_velocity_1e5_m_per_s": 4.22, "resistivity_times_mean_free_path_1e-16_ohm_m2": 22.7, "lowest_plasma_frequency_eV": 2.96, "highest_plasma_frequency_eV": 3.34, "resistivity_times_mean_free_path_along_best_axis_1e-16_ohm_m2": 21.2, "resistivity_times_mean_free_path_along_worst_axis_1e-16_ohm_m2": 24.7}, "ground_state": {"method": "r²SCAN", "program": "dft", "energy_above_hull_meV_per_atom": null, "magnetic_order": "antiferromagnetic"}, "notes_on_the_results": {"notes": ["The plasma frequency is 3.34 eV along a, 3.27 along c and 2.96 along b, with a root mean square of 3.20. On their own k-mesh, these sums have 0.80 states per eV and atom at the Fermi level.", "The resistivity times λ is 21.2 × 10⁻¹⁶ Ω m² along a, 22.5 along c and 24.7 along b, with a harmonic mean of 22.7.", "The remaining notes are on the crystal's structure and ground state.", "Each spin is spread over several atoms or lies between them. The spin density's absolute value adds up to 0.80 μB per formula unit, and the moments within atomic spheres, without their signs, to 0.05. The state that counts as parallel spins has a net moment of 0.28 μB per formula unit, though part of that state's own spin density is opposed, so that its absolute value adds up to 0.46. DFT often gives a metal weak moments that the real one lacks, so this one's may not be real."]}, "run_times": {"this_property": ["r²SCAN single point with band energies (8 atoms, 960 k-points, bands at 82 k-points, spin-polarised): 9.2 min on 4 vCPUs (Intel Xeon).", "r²SCAN single point with band energies, 7 runs (8 atoms, 960 k-points, spin-polarised): from 2.2 min to 6.5 min (both of those: bands at 787 k-points) on 16 vCPUs (Intel Xeon), summing to 24 min.", "BoltzTraP2, band interpolation and Boltzmann transport, 4 runs (8 atoms): from 8 s (12 bands, 82 irreducible k-points) to 31 s (14 bands, 1,574 irreducible k-points) on 4 vCPUs (AMD EPYC), summing to 62 s.", "Together these used 7.0 vCPU-hours."]}}